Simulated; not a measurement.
{"formula": "K2ThF6", "space_group": "Immm", "property": "effective masses", "method": {"name": "r²SCAN without spin–orbit coupling or phonons, as the bare bands' conductivity masses, averaged over each edge's carriers at 300 K", "program": "The DFT code and BoltzTraP2 26.3.1"}, "notes": ["A carrier's mass is the harmonic mean over directions.", "The distance to the next band is the least at one k-point, among the states within 0.1 eV of the edge.", "Values are capped at 50 mₑ. A heavier mass is only rough, and the interpolation's noise can make it far too light.", "In reality an actinide's 5f bands are much changed by spin–orbit coupling and by correlation, which are left out, so the figures for any edge that is made of them are only a rough guide.", "Coordinates of k are in the reciprocal axes of the conventional cell.", "The remaining notes are on the crystal's structure and ground state.", "The gap of a halide in r²SCAN is typically 25 to 35% too narrow, by our tests.", "With spin–orbit coupling a gap in r²SCAN is usually too narrow, so it needn't be nearer the real one than the gap without."], "caution": "Some of these results are doubtful; see the notes after them.", "values": {"electron_mass_mₑ": 7.5, "electron_masses_by_direction_mₑ": {"along a": 2.5, "along b": "over 50", "along c": "over 50"}, "electron_density_of_states_mass_mₑ": 15, "effective_density_of_conduction_states_at_300_K_per_cm3": 1.5e+21, "conduction_bottom_at": "zone-boundary point k = (0.5, 0, 0.5)", "distance_to_the_next_conduction_band_eV": 0.26, "hole_mass_mₑ": 11, "hole_masses_by_direction_mₑ": {"along b": 6.7, "along c": 15, "along a": 16}, "hole_density_of_states_mass_mₑ": 21, "effective_density_of_valence_states_at_300_K_per_cm3": 2.5e+21, "valence_top_at": "zone-boundary point k = (0, 0.5, 0.5)", "distance_to_the_next_valence_band_eV": 0.0}, "structure": {"cell": {"a": 4.157, "b": 6.093, "c": 12.508}, "sites": [["K", "4i", 0, 0, 0.3298], ["Th", "2a", 0, 0, 0], ["F", "4h", 0, 0.2934, 0.5], ["F", "8l", 0, 0.2275, 0.1435]], "relaxed_in": "r²SCAN", "starting_structure": "a calculated one from the Alexandria database"}, "ground_state": {"method": "r²SCAN", "program": "dft", "energy_above_hull_meV_per_atom": 19, "magnetic_order": "none"}, "notes_on_the_results": {"notes": ["Electrons, whose edge lies at the zone-boundary point k = (0.5, 0, 0.5): 2.50 mₑ along a, 320 along b and 13000 along c, with a harmonic mean of 7.45. Their density-of-states mass, with all bands and valleys, is 15.5 mₑ. At the edge's own wavevector, the next band lies 0.44 eV higher. Among the states within 0.1 eV of the edge, that vertical distance falls to about 0.26 eV.", "HSE06 puts the conduction bottom at Γ, so the electrons' masses may differ from these.", "The remaining notes are on the crystal's structure and ground state.", "The crystal lies 19 meV per atom above another structure of this formula, one from the Materials Project in space group P-62m."], "on_the_method": {"known_error": "We have no test on bands as narrow as its electrons' and holes', whose masses depend strongly on the functional, and whose real carriers often hop as small polarons."}}, "run_times": {"this_property": ["r²SCAN single point with band energies, 3 runs (9 atoms, 72 k-points): from 10 s (bands at 1 k-point) to 22 s (bands at 87 k-points) on 4 vCPUs (Intel Xeon), summing to 48 s.", "r²SCAN single point with band energies, 3 runs (9 atoms, 72 k-points): from 7 s (bands at 320 k-points) to 14 s (bands at 295 k-points) on 16 vCPUs, summing to 31 s.", "BoltzTraP2, band interpolation and Boltzmann transport (9 atoms, 11 bands, 407 irreducible k-points): 10 s on 4 vCPUs (AMD EPYC).", "Together these used 12 vCPU-minutes."]}}